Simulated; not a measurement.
{"formula": "YB12", "space_group": "Fm-3m", "property": "surface energy and work function", "of": {"face": "(1 1 0)", "termination": "half a plane of YB2, with 5 B at 0.89 Å beneath it as cut"}, "method": {"name": "r²SCAN on a slab", "program": "dft", "known_error": "In our r²SCAN tests, work functions were 0.2 eV too low on average and up to 0.7 (37 faces of 16 crystals), and five elements' mean surface energies within 21% of measurement; compounds' are untested."}, "notes": ["The surface stress is rough: in our test on one face of a metal, it went from 0.8 to 1.9 N/m with the mesh and the thickness.", "The cut leaves half of one plane on each side, and a face that ends in a whole plane can have very different values.", "The slab is bare and stoichiometric. A learned potential (PET-OMat) chose its cut and starting positions, from which r²SCAN relaxed it. A reconstruction may have been missed, and no other thickness was tried."], "caution": "Some of these results are doubtful; see the notes after them.", "structure": {"cell": {"a": 7.49}, "sites": [["Y", "4a", 0, 0, 0], ["B", "48i", 0.5, 0.1689, 0.1689]], "relaxed_in": "r²SCAN", "starting_structure": "a measured one from the Crystallography Open Database", "slab": {"atoms": 104, "thickness_A": 10.6, "surface_cell": {"a": 5.3, "b": 14.98, "gamma": 90.0}}}, "values": {"surface_energy_J_per_m2": 2.65, "work_function_eV": 3.58, "tensile_surface_stress_averaged_over_directions_N_per_m": 3.2, "outer_atoms_move_out_from_slab_middle_A": {"Y": -0.09, "B": -0.06}}, "measured": ["Measured on YB12 (Fm-3m): work function 4.59 eV (298 K).", "Measured on YB12 (Fm-3m): work function 4.6 eV."], "ground_state": {"method": "r²SCAN", "program": "dft", "energy_above_hull_meV_per_atom": 0, "magnetic_order": "none"}, "notes_on_the_results": {"notes": ["Relaxing forms new B–B bonds of 1.69 Å in place of severed ones.", "It moves B atoms by up to 1.6 Å, so the values are of a face that has rearranged, and may no longer end as it was cut.", "The final run, on a finer mesh than the relaxation's, leaves forces of up to 0.09 eV/Å, so the moves are rough.", "The cut breaks 35.3 Y–B (2.78 Å) and 25.2 B–B (1.72 to 1.79 Å) bonds per nm², for the two new faces together.", "Another cut of this face gives 2.98 J/m², as the mean of its two sides."]}, "run_times": {"this_property": ["The learned potential PET-OMat, first guess at the structure, which DFT may not use (13 atoms): 8 s on 4 vCPUs (AMD EPYC).", "The learned potential PET-OMat, screening and relaxations of candidate slabs, 3 runs (at most 112 atoms): from 93 s (1 face) to 4.3 min (7 faces) on 16 vCPUs (AMD EPYC), summing to 7.8 min.", "r²SCAN relaxation in a fixed cell, 4 runs (cell with vacuum): from 56 s (39 atoms, 49 k-points, 6 steps) to 6.0 min (104 atoms, 21 k-points, 8 steps) on 16 vCPUs (AMD EPYC), summing to 14 min.", "r²SCAN single point, 6 runs: from 18 s (39 atoms, 121 k-points, cell with vacuum) to 89 s (78 atoms, 64 k-points, cell with vacuum) on 16 vCPUs (AMD EPYC), summing to 4.6 min.", "r²SCAN single point, 2 runs (13 atoms): 28 s (1,815 k-points) and 59 s (2,200 k-points) on 4 vCPUs (AMD EPYC).", "Together these used 7.2 vCPU-hours.", "These runs were for 4 cuts of its faces together."]}}